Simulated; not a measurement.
{"formula": "PrSc3(BO3)4", "space_group": "C2/c", "property": "refractive index and optical absorption", "method": {"name": "r²SCAN by independent particles, moved to HSE06's gap, without excitons, local fields, phonons or spin–orbit coupling", "program": "our DFT code"}, "notes": ["The 4f electrons of Pr are held in the core, so every transition from or to them is missing, and the real crystal can absorb light below these onsets.", "The onsets share the error of HSE06's gap. In our tests on 19 crystals other than halides to which it gave over 6 eV, HSE06 missed the measured gap, mostly an edge of absorption, by 0.65 eV on average, and was usually too narrow.", "The remaining notes are on the crystal's structure and ground state.", "Pr is calculated as trivalent, with its 4f electrons held in the core, so their moment and levels are left out. Its PAW file is pslibrary's, regenerated with an added f projector that was set by agreement with VASP.", "Pr's filled 4f level can really lie above the anions' bands, and narrow the gap greatly.", "The gap in r²SCAN is usually too narrow, unless a real 4f level lies inside it."], "values": {"refractive_index_at_long_wavelengths": 1.8, "electronic_permittivity": 3.22, "refractive_index_at_589_nm": 1.82, "refractive_index_at_589_nm_by_polarisation": {"at 30° from c": 1.77, "along b": 1.84, "at 46° from a": 1.84}, "birefringence_at_long_wavelengths": 0.068, "birefringence_at_589_nm": 0.071, "abbe_number": 53, "onset_of_direct_absorption_at_1_per_μm_eV": 6.63, "onset_above_band_gap_eV": 0.17, "onset_of_direct_absorption_at_10_per_μm_eV": 6.94, "direct_absorption_at_589_nm_per_μm": 0, "efficiency_of_an_ideal_solar_cell_0.5_μm_thick_by_direct_absorption_percent": 0.0}, "structure": {"cell": {"a": 7.723, "b": 9.862, "c": 12.039, "beta": 105.2}, "sites": [["Pr", "4e", 0, 0.0347, 0.25], ["Sc", "4e", 0, 0.5745, 0.25], ["Sc", "8f", 0.0479, 0.2503, 0.5251], ["B", "8f", 0.2018, 0.3042, 0.2261], ["B", "8f", 0.2456, 0.0246, 1.0001], ["O", "8f", 0.069, 0.2364, 0.1483], ["O", "8f", 0.0982, 0.0903, 0.9323], ["O", "8f", 0.1117, 0.4051, 0.9317], ["O", "8f", 0.1617, 0.2716, 0.7053], ["O", "8f", 0.2026, 0.4422, 0.2402], ["O", "8f", 0.2468, 0.1151, 0.4949]], "relaxed_in": "r²SCAN", "starting_structure": "a measured one from the Crystallography Open Database"}, "ground_state": {"method": "r²SCAN", "program": "our DFT code", "energy_above_hull_meV_per_atom": 0, "magnetic_order_without_4f_moments": "none"}, "notes_on_the_results": {"notes": ["Every transition is moved up by 1.42 eV, which makes the least direct gap 6.55 eV, as in HSE06. The band gap in HSE06 is 6.45 eV, and without phonons nothing is absorbed between the two.", "The transition across r²SCAN's least direct gap, at Γ, is forbidden or nearly so: its Kane energy 2|p|²/m is under 0.01 eV. The first transition at that point whose mean Kane energy is 1 eV or more lies 0.79 eV higher.", "Some polarisation reaches 1 per μm at 6.60 eV, and at 6.76 eV all of them do, a spread of 0.16 eV. The first polarisation lies along b and the last at 30° from c, 90° apart. In between, the strongest absorption falls back to 1.7 per μm, at 6.72 eV.", "Up to 14 eV, the mean ε₂, smoothed, has peaks of 3.7 at 8.2 eV and 4.6 at 9.9 eV."], "on_the_method": {"known_error": "We have no test with 4f electrons held in the core, and in our tests on 54 other crystals with direct gaps over 1.2 eV, it missed the refractive index measured below the gap by 3% on average."}}, "run_times": {"this_property": ["Our DFT code, HSE06 single point with band energies (40 atoms, 12 k-points, bands at 5 k-points): 4.5 min on 16 vCPUs (AMD EPYC).", "Our DFT code, r²SCAN single point with independent-particle optics, 2 runs (40 atoms, 45 k-points): 24 s (1 k-point for the optics, 108 empty bands) and 9.5 min (143 empty bands) on 16 vCPUs (AMD EPYC).", "Together these used 3.8 vCPU-hours."]}}